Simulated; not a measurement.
{"material": "amorphous Ta₃₅La₃₄Hf₃₁ oxide", "nominal_atomic_percent": {"Hf": 10.32, "La": 11.31, "O": 66.72, "Ta": 11.65}, "how_its_cells_were_made": "The learned potential PET-MAD-S 1.6 cooled 6 melts of about 99 atoms (starting temperature 4400 to 4500 K) at 96 to 99 K/ps, with its pressure corrected to DFT's, to 45% of their starting temperature, and then to 300 K in a few ps. VASP, in r²SCAN+rVV10 without spin, then relaxed each glass's atoms and volume at 0 K. Springs kept the hot anions from pairing. So fast a quench leaves more disorder than a real glass has, and the composition may really crystallise or unmix.", "cell": "Number 6 of 6. One cell's values scatter about the glass's.", "atoms_in_the_cell": {"Hf": 10, "La": 11, "O": 64, "Ta": 11}, "structure": {"method": "A learned potential's quench, last relaxed in r²SCAN+rVV10 by our DFT code.", "cubic_cell_side_angstrom": 11.038, "positions_angstrom": {"Hf": [[1.83, 6.82, 10.78], [6.47, 9.69, 2.53], [5.23, 0.38, 5.13], [0.68, 2.34, 6.8], [1.11, 7.16, 4.93], [8.1, 1.46, 2.91], [6.96, 8.54, 5.4], [0.09, 3.75, 0.57], [0.54, 5.47, 8.32], [8.6, 7.26, 3.07]], "La": [[5.83, 5.64, 4.37], [7.68, 5.84, 10.21], [3.89, 7.74, 7.69], [9.23, 4.7, 5.75], [3.55, 4.05, 9.8], [8.48, 9.87, 10.69], [2.98, 9.57, 3.19], [1.0, 10.98, 9.6], [10.07, 10.04, 5.2], [0.77, 1.74, 3.52], [6.09, 0.25, 8.13]], "O": [[9.95, 2.78, 2.12], [4.29, 10.34, 6.83], [5.52, 7.35, 6.05], [6.32, 0.77, 3.5], [0.77, 5.95, 1.33], [7.87, 2.73, 7.46], [10.59, 2.94, 5.31], [2.38, 7.18, 3.24], [2.48, 2.0, 10.58], [2.72, 0.88, 2.08], [6.46, 8.73, 0.63], [7.81, 3.49, 9.92], [7.43, 5.76, 1.86], [7.86, 10.95, 1.63], [5.7, 4.99, 8.75], [4.64, 10.17, 1.61], [9.31, 8.21, 1.33], [3.69, 4.73, 3.74], [1.11, 4.64, 10.12], [8.19, 9.28, 3.82], [9.63, 5.44, 3.32], [4.88, 2.69, 0.52], [1.76, 9.04, 5.38], [7.8, 3.45, 3.78], [8.74, 8.56, 6.69], [6.98, 4.75, 6.19], [9.41, 5.89, 8.5], [3.24, 0.27, 4.76], [8.06, 6.74, 4.94], [9.46, 4.82, 0.49], [10.98, 6.77, 6.67], [2.68, 6.42, 6.05], [10.31, 1.1, 7.93], [5.52, 9.17, 9.05], [4.47, 4.31, 6.34], [10.44, 3.7, 7.93], [8.16, 7.93, 9.35], [9.54, 0.78, 3.99], [5.68, 0.4, 10.72], [6.5, 7.69, 3.22], [2.18, 2.71, 5.26], [1.47, 8.54, 0.92], [1.2, 5.16, 4.34], [0.31, 7.22, 9.46], [3.27, 10.55, 10.49], [0.75, 0.49, 5.74], [5.27, 9.55, 4.24], [1.54, 3.56, 2.03], [2.14, 1.11, 7.76], [10.47, 2.33, 10.34], [0.63, 10.29, 3.09], [10.21, 9.53, 8.9], [2.61, 6.15, 8.92], [10.6, 10.46, 0.56], [7.44, 2.73, 1.31], [2.01, 9.47, 7.97], [5.53, 2.47, 9.03], [6.87, 10.48, 6.12], [7.96, 1.0, 9.67], [3.24, 5.49, 0.81], [5.5, 1.92, 6.44], [1.78, 4.14, 7.28], [3.69, 7.84, 10.62], [10.59, 7.99, 3.68]], "Ta": [[9.25, 2.38, 8.82], [10.98, 9.11, 1.79], [8.61, 4.3, 2.24], [2.39, 10.66, 6.53], [4.82, 9.28, 10.79], [2.75, 4.48, 5.53], [2.24, 5.34, 2.45], [6.05, 3.64, 7.35], [3.72, 1.06, 0.57], [6.61, 2.18, 10.72], [9.66, 7.86, 8.21]]}}, "density": {"method": "The volume that VASP's r²SCAN+rVV10 gave after the learned potential's quench.", "known_error": "It was 4% from the measured density (root mean square) in 45 oxide glasses and dense films.", "g_per_cm3": 7.81}, "thermal_conductivity": {"method": "Calculated by the harmonic theory of Allen and Feldman, in r²SCAN+rVV10 without spin, by our plane-wave PAW DFT code. That relaxed the cell's atoms again at its volume, to 0.003 eV/Å, and found its force constants by perturbation theory, at 500 eV and Γ. They were interpolated to 4×4×4 wavevectors, with the long-ranged forces of the Born charges. A mode's diffusivity sums its couplings to the others by the heat flux, and we gave that sum's delta function a Gaussian's standard deviation of 1.1 meV, which is four spacings of the lower half of the modes. The modes have Bose–Einstein statistics, and the structure is frozen at every temperature. Anharmonicity, the long free paths of sound waves, any electrons' heat and a film's interfaces are left out.", "known_error": "It usually reads low, and it failed its check on films. For about 55 bulk oxide glasses at room temperature, it gave a median 0.8 of the measured value, and 0.65 to 1.1 for eight in ten. About a quarter of those were measured as diffusivities, which we multiplied by our own heat capacities. For 19 oxide and nitride films the median was 0.8 too, but that range was 0.5 to 1.6, and it predicted the changes between one laboratory's films no better than assuming none. In–Zn and In–Ga–Zn oxides read 0.45 to 0.75, and no oxide of Hf or Zr could be checked. Other temperatures are nearly unchecked, and the cold values can be much lower still, as Si₃N₄'s was at 100 K.", "at_300_k_w_per_m_k": 0.73, "along_x_y_and_z_at_300_k_w_per_m_k": [0.75, 0.678, 0.764], "by_temperature_w_per_m_k": {"100 K": 0.373, "150 K": 0.507, "200 K": 0.607, "250 K": 0.679, "300 K": 0.73, "400 K": 0.795, "500 K": 0.83, "600 K": 0.852}}, "dielectric_response": {"method": "Perturbation theory in r²SCAN+rVV10 by our DFT code, on a shifted 2×2×2 mesh, with the ions' part from the harmonic modes at Γ. One soft mode can dominate that part in a cell.", "known_error": "These weren't themselves checked against measurements. In 356 oxide cells both constants were a median 2% above those of a method in VASP, whose static constant erred by about 25% against measured oxides. That one was 1.6 to 1.8 times too high for five of nine films with much La or Zr, and only 0.4 to 0.6 of the four highest measured constants, those of Nb₂O₅, SrTa₂O₆, LaLuO₃ and a bismuth borate.", "electronic_dielectric_constant": 4.24, "static_dielectric_constant": 20.4, "mean_born_charges_e": {"Hf": 4.87, "La": 4.34, "O": -2.49, "Ta": 5.69}}, "run_times": ["r²SCAN+rVV10 relaxation, perturbation theory with a field and Allen–Feldman sums in our DFT code (96 atoms): 752 s on 16 vCPUs (AMD EPYC)."]}